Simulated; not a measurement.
{"formula": "Rb2UF6", "space_group": "Cmcm", "property": "effective masses", "method": {"name": "r²SCAN+U without spin–orbit coupling or phonons, as the bare bands' conductivity masses, averaged over each edge's carriers at 300 K", "program": "The DFT code and BoltzTraP2 26.3.1", "known_error": "Our tests don't cover masses that fail their checks, or that are from a gap under 0.1 eV."}, "notes": ["Carrier masses, by BoltzTraP2 on the DFT code's bands in r²SCAN+U without spin–orbit coupling, whose gap is 1.87 eV. They are averaged over the carriers in all of a band edge's valleys at 300 K, with one relaxation time. Below, k is in the reciprocal axes of the conventional cell. The figures in these notes are only a guide, and aren't given as values.", "Values are capped at 50 mₑ. A heavier mass is only rough, and the interpolation's noise can make it far too light.", "These masses can depend strongly on the U, and with the same U two codes differed by a quarter in one of our tests. Real carriers in such a crystal may hop as small polarons, which are left out.", "In reality an actinide's 5f bands are much changed by spin–orbit coupling and by correlation, which are left out, so the figures for any edge that is made of them are only a rough guide.", "The remaining notes are on the crystal's structure and ground state.", "A real form can lie above another if it is made at high pressure or temperature. DFT can also misrank two forms, as r²SCAN puts rutile above anatase, and hcp Co above bcc.", "The ground state's moments on uranium are the spins alone, without the orbital moments that spin–orbit coupling brings. The real moments on uranium, and their order, may be quite different, or they may vanish.", "In our tests on UO₂, CeO₂ and CeF₃, the gap in r²SCAN+U was about 1 to 3 eV too narrow (against the measured gaps in Chen and Kaltsoyannis, J. Phys. Chem. C 126, 11426, 2022; Lukens et al., Chemical Science, 2023; and Itoh et al., Journal of Luminescence, 2009).", "With spin–orbit coupling a gap in r²SCAN+U is usually too narrow, so it needn't be nearer the real one than the gap without.", "r²SCAN+U can choose the wrong magnetic order, or give one to a crystal that really has none."], "caution": "The crystal's structure or ground state is in some doubt; see the notes after the results.", "structure": {"cell": {"a": 6.961, "b": 12.165, "c": 7.52}, "sites": [["Rb", "8f", 0, 0.1564, 0.0009], ["U", "4c", 0, 0.4476, 0.25], ["F", "8f", 0, 0.3984, 0.5437], ["F", "8g", 0.1951, 0.2978, 0.25], ["F", "8g", 0.2013, 0.0072, 0.25]], "relaxed_in": "r²SCAN+U (U = 1 eV on uranium)", "starting_structure": "a measured one from the Crystallography Open Database"}, "values": {"electron_mass_mₑ": null, "hole_mass_mₑ": null}, "ground_state": {"method": "r²SCAN+U", "program": "dft", "energy_above_hull_meV_per_atom": 8, "magnetic_order": "ferromagnetic", "kind_of_order_is_decided_in_this_method": false}, "notes_on_the_results": {"notes": ["Electrons, whose edge lies at the zone-boundary point k = (0, 1, 0): 38.1 mₑ along c, 260 along a and 1100 along b, with a harmonic mean of 97. Their density-of-states mass, that of one band with both spins which would hold as many carriers as all their valleys do, is 24.1 mₑ. At the edge's own wavevector, the next band of its spin lies 0.07 eV higher. Among the states within 0.1 eV of the edge, that vertical distance falls to zero. The other spin's edge lies about 0.88 eV higher.", "Holes, whose edge lies at the zone-boundary point k = (0.5, 0.5, 0): 16.7 mₑ along c, 390 along a and 870 along b, with a harmonic mean of 47.1. Their band comes within 0.02 eV of that edge at the zone-boundary point k = (0, 1, 0), where the gap counts as direct. Their density-of-states mass, that of one band with both spins which would hold as many carriers as all their valleys do, is 16.9 mₑ. At the edge's own wavevector, the next band of its spin lies 0.12 eV lower. Among the states within 0.1 eV of the edge, that vertical distance falls to zero. The other spin's edge lies about 3.31 eV lower.", "These masses aren't settled, since they fail our usual checks: the electrons' and holes' interpolated slopes are too far from the calculated ones.", "The remaining notes are on the crystal's structure and ground state.", "The crystal lies 8 meV per atom above another structure of this formula, one built by analogy with a form of K₂UF₆, in space group Immm.", "The magnetic order is undecided, since the lowest states are too close to rank with confidence.", "An order of the f orbitals shifts atoms by up to 0.02 Å, which is averaged out in the structure that is given."]}, "run_times": {"this_property": ["r²SCAN+U single point with band energies, 5 runs (18 atoms, 180 k-points, spin-polarised): from 45 s (bands at 39 k-points) to 2.1 min (bands at 320 k-points) on 16 vCPUs (AMD EPYC), summing to 6.4 min.", "BoltzTraP2, band interpolation and Boltzmann transport (18 atoms, 9 bands, 74 irreducible k-points): 4 s on 4 vCPUs (AMD EPYC).", "Together these used 1.7 vCPU-hours."]}}